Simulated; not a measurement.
{"formula": "Ac2SI2", "space_group": "R-3m", "property": "optical response and colour of a metal", "method": {"name": "r²SCAN+rVV10", "program": "dft", "known_error": "In our tests on 21 metals, its reflectance near 633 nm missed the measured one by 4 percentage points in the median, but by 19 to 28 in copper, TiN and AuAl₂, and in an earlier test by 38 in VN."}, "notes": ["The spectrum is that of independent particles, without local fields or spin–orbit coupling. The free electrons' damping isn't calculated, but taken as 0.1 eV. The transitions between bands are smeared by 0.1 eV, and their lifetimes, which would smooth peaks and dips, are left out.", "Local fields would change ε most for light polarised perpendicular to its layers.", "The lowest plasmon is taken as the first energy at which ε₁ rises through zero with an ε₂ under 2, or under 5 if that zero is sharp. The strongest peak of energy loss can lie far higher."], "caution": "The crystal's structure or ground state is in some doubt; see the notes after the results.", "structure": {"cell": {"a": 4.428, "c": 32.747}, "sites": [["Ac", "6c", 0, 0, 0.3818], ["S", "3a", 0, 0, 0], ["I", "6c", 0, 0, 0.2179]], "relaxed_in": "r²SCAN+rVV10", "starting_structure": "a calculated one from the Alexandria database"}, "values": {"unscreened_plasma_energy_of_free_electrons_eV": 1.68, "least_unscreened_plasma_energy_over_polarisations_eV": 0.14, "polarisation_of_plasmon_and_onset": "across c", "lowest_plasmon_eV": 2.06, "interband_onset_eV": null, "width_of_clear_window_above_plasmon_eV": 0.0, "reflectance_percent": {"450 nm": 19, "550 nm": 27, "633 nm": 35, "650 nm": 40}, "permittivity_at_633_nm": {"ε1": 4.4, "ε2": 3.0}, "dip_in_reflectance": {"wavelength_nm": 400, "reflectance_percent": 8}, "interband_ε2": {"0.5 eV": 42, "0.75 eV": 36, "1 eV": 9.3, "1.25 eV": 3.9, "1.5 eV": 2.4, "2 eV": 3.1, "3 eV": 0.97, "5 eV": 2.7}, "colour_CIELAB": {"L*": 61, "a*": -10, "b*": 13, "C*": 16}, "sunlight_absorbed_by_an_opaque_piece_percent": 56, "daylight_through_a_10_nm_film_percent": 65, "width_of_hyperbolic_range_eV": 1.0, "absorption_of_a_small_sphere_in_water_um2_per_um3": {"400 to 700 nm": 24, "700 to 1350 nm": 19}, "mean_interband_ε2_from_800_to_2500_nm": 17}, "ground_state": {"method": "r²SCAN+rVV10", "program": "dft", "energy_above_hull_meV_per_atom": 0, "magnetic_order": "none"}, "notes_on_the_results": {"notes": ["A reflectance is a flat surface's at normal incidence, and the colour is that of its mirror reflection in daylight. They and ε are means over polarisations. The film is free-standing, and the sunlight is AM1.5G. The sphere is far smaller than the wavelength, and a value for a range is a mean over photon energy. The dip is the lowest clear local minimum from 390 to 750 nm, and its place is only rough.", "The crystal is so anisotropic that the film is calculated from the whole tensor of ε, and not from its mean. The film's value is the daylight that passes through flat grains which are much wider than the wavelength, averaged over all their orientations, for unpolarised light that falls face on. A single crystal 10 nm thick would pass 52 to 79%, depending on its orientation. A film whose grains are far smaller than its thickness would pass 60%, by Bruggeman's effective medium. We haven't tested either model of the grains against a measured film, and grains of a size between them can give a value outside both.", "The free electrons' plasma energy is 1.68 eV (2.1 across c and 0.1 along c). The plasmon is given for light polarised across c, where the crystal conducts best. That polarisation's ε₁ first rises through zero at 0.23 eV, but with an ε₂ of 43 that is too damped to count as a plasmon. The lowest zero that is sharp, or has little loss, is the plasmon at 2.06 eV. By axis, the lowest plasmons are: 2.06 eV (a zero at 0.23 eV is too damped) across c and 3.00 eV along c.", "Up to 8 eV, the mean ε₂ of the transitions between bands has local peaks of 46 at 0.6 eV, 11 at 2.4 eV and 8.4 at 7.4 eV. For light polarised across c, the ε₂ of the transitions between bands is already over 1 at 0.3 eV, the lowest energy that is looked at, so no onset is given. But it falls under 1 higher up. Counting only energies below 5 eV, it stays there longest from 2.61 eV, and that stretch ends at 3.99 eV. It is over 1 at the plasmon, so no clear window, in which it would stay under 1, opens there.", "At 633 nm, by axis, ε is −0.87 + 1.6i across c and 15 + 5.6i along c. Depending on the polarisation, it reflects 34% across c and 37% along c, a contrast of 2 points by the unrounded values.", "Between 0.5 and 5 eV, a small sphere of it in water absorbs with its most prominent peak at 1.71 eV, where its cross-section for each volume is 58 μm² per μm³ and ε is −3.1 + 2.1i for the polarisation that absorbs most. The sphere's plasmon needs ε₁ near −3.5 and a small ε₂.", "From 0.84 eV to 1.84 eV the crystal is hyperbolic: ε₁ is negative for one polarisation and positive for another, and in both larger in size than ε₂. The loss matters least at 1.36 eV, where ε is −8.8 + 4.0i across c and 11 + 1.5i along c. Its lower end is set by the negative ε₁, and just beyond it ε is −33 + 35i across c. Its upper end is set by the negative ε₁, and just beyond it ε is −1.8 + 1.8i across c.", "The remaining notes are on the crystal's structure and ground state.", "The crystal's relaxation moved far from the starting structure.", "The crystal's relaxation began in space group C2/m with 5 atoms in the primitive cell, and ended within 0.03 Å of the higher symmetry of space group R-3m."]}, "run_times": {"this_property": ["r²SCAN+rVV10 single point with independent-particle optics (5 atoms, 363 k-points, 74 empty bands, k·p interpolation between the k-points): 25 min on 16 vCPUs (Intel Xeon)."]}}